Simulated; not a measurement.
{"formula": "Ti6O11(OH)2", "space_group": "C2/m", "property": "band gap", "method": {"name": "HSE06, without phonons or spin–orbit coupling, but for the values that name the coupling", "program": "dft"}, "notes": ["HSE06's band edges were sought on its k-mesh, at points where the ground state's bands lie at or near their edges, and where its own levels pointed to a narrower gap. So a place that symmetry doesn't fix is usually taken from those bands, and is only rough.", "Coordinates of k are in the reciprocal axes of the conventional cell."], "structure": {"cell": {"a": 14.744, "b": 3.732, "c": 9.311, "beta": 97.46}, "sites": [["Ti", "4i", 0.1147, 0, 0.0914], ["Ti", "4i", 0.1656, 0, 0.4473], ["Ti", "4i", 0.2284, 0, 0.7712], ["O", "2a", 0, 0, 0], ["O", "4i", 0.0636, 0, 0.3009], ["O", "4i", 0.1249, 0, 0.6178], ["O", "4i", 0.1703, 0, 0.9233], ["O", "4i", 0.237, 0, 0.2505], ["O", "4i", 0.2971, 0, 0.5654], ["O", "4i", 0.357, 0, 0.8747], ["H", "4i", 0.0009, 0, 0.6859]], "relaxed_in": "r²SCAN", "starting_structure": "a calculated one from the Materials Project"}, "values": {"band_gap_eV": 4.62, "gap_type": "indirect, but nearly direct", "valence_top_at": "near k = (1, 0.28, 0)", "conduction_bottom_at": "zone-boundary point k = (1, 0, −0.5)", "least_direct_gap_eV": 4.63, "least_direct_gap_at": "near k = (1, 0.33, 0)", "band_gap_with_spin_orbit_eV": 4.61}, "ground_state": {"method": "r²SCAN", "program": "dft", "energy_above_hull_meV_per_atom": 36, "band_gap_eV": 3.43, "magnetic_order": "none"}, "notes_on_the_results": {"notes": ["The gap with spin–orbit coupling is HSE06's, less the 0.01 eV that the coupling takes from the gap in r²SCAN on this structure."], "on_the_method": {"known_error": "In our tests on 35 oxides of early transition metals to which it gave over 4 eV, HSE06's gap was always wider than the measured one, mostly an edge of absorption, by 1.0 eV on average."}}, "run_times": {"this_property": ["HSE06 single point with band energies (21 atoms, 25 k-points, bands at 9 k-points): 25 s on 16 vCPUs (AMD EPYC).", "r²SCAN+SOC single point with band energies (21 atoms, 40 k-points, with a search for the band edges over many further k-points): 17 s on 16 vCPUs (AMD EPYC).", "Together these used 11 vCPU-minutes.", "Of these, the runs added for a study of the band edges with spin–orbit coupling (methods run: r²SCAN+SOC) used 4.5 vCPU-minutes.", "A calculation may also rest on runs that weren't added for it."]}}